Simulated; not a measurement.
{"formula": "Ba2Zn2Bi2O", "space_group": "P6_3/mmc", "property": "vacancy", "of": {"defect": "Bi vacancy", "charge": 0}, "method": {"name": "r²SCAN+rVV10 supercell, relaxed in a fixed cell", "program": "dft", "known_error": "In 25 pure metals the vacancy's energy was 0.3 eV from the measured one on average and up to 1.1 eV off, and five vacancies other than O's in compounds with a gap were 0.2 to 1.1 eV too low; no alloy or metallic compound was checked, and of magnetic compounds only two oxides, whose O vacancies were 0.3 and 0.9 eV too high."}, "notes": ["It is in a supercell of 56 atoms that repeats every 9.3 Å.", "In the compound the chemical potential of Bi is at most its element's, and wherever it is lower, the vacancy costs less by as much.", "This functional tends to spread electrons that may really be localised, with a distortion and a deep level, and no starting structure was made to localise a single one.", "Only the neutral defect was calculated, though in a crystal with a gap a charged one may cost less.", "The values leave out spin–orbit coupling.", "The remaining notes are on the crystal's structure and ground state.", "Without spin–orbit coupling, the gap in r²SCAN+rVV10 of a compound of Pb, Bi or Po can be far wider than the real one, as it is in PbTe and Bi₂Te₃."], "structure": {"cell": {"a": 4.666, "c": 20.284}, "sites": [["Ba", "2a", 0, 0, 0], ["Ba", "2b", 0, 0, 0.25], ["Zn", "4f", "1/3", "2/3", 0.1515], ["Bi", "4f", "1/3", "2/3", 0.6126], ["O", "2c", "1/3", "2/3", 0.25]], "relaxed_in": "r²SCAN+rVV10", "starting_structure": "a guess, made by putting other elements into another crystal's structure, and relaxing or resizing it with learned potentials"}, "values": {"formation_energy_with_its_atom_put_in_its_element_eV": 2.81, "the_same_with_no_atom_moved_eV": 2.84, "element_as": "rhombohedral Bi (space group R-3m)", "change_of_net_moment_muB": null}, "ground_state": {"method": "r²SCAN+rVV10", "program": "dft", "energy_above_hull_meV_per_atom": 0, "magnetic_order": "none"}, "notes_on_the_results": {"notes": ["Relaxing moves the nearest atoms: 3 Zn by 0.11 Å inwards.", "Its cell was run without spin, so no moment was looked for. The crystal's gap in r²SCAN+rVV10 is 0.10 eV, and the vacancy leaves 1.0 electrons in the conduction band or near it. Electrons or holes crowd the band of so small a cell, and an estimate of that, 0.08 eV, has been taken off the energy. Even so, the vacancy's energy can lie 0.5 eV from a lone one's.", "A learned potential (PET-OMat) gave DFT its first guess, and found no other low minimum by pushing the atoms around this vacancy."]}, "run_times": {"this_property": ["The learned potential PET-OMat, relaxations of a supercell with a vacancy (55 atoms, 1 defect position): 50 s on 16 vCPUs (AMD EPYC).", "r²SCAN+rVV10 relaxation in a fixed cell, 2 runs (18 k-points, 5 steps): 38 s (56 atoms) and 54 s (55 atoms) on 16 vCPUs (AMD EPYC).", "r²SCAN+rVV10 single point, 3 runs: from 14 s (14 atoms, 588 k-points) to 1.9 min (55 atoms, 147 k-points) on 16 vCPUs (AMD EPYC), summing to 2.8 min.", "r²SCAN+rVV10 single point (14 atoms, 72 k-points): 13 s on 4 vCPUs (AMD EPYC).", "Together these used 83 vCPU-minutes.", "Its runs, timed or not, include those on the perfect crystal, but not any shared ones behind its element's energy."]}}